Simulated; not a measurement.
{"series": "Wet etching of Si(OH)₃–OSO₂OH, with 3 further water molecules", "what_changes": "the etchant", "about": "These values are gathered from the members' own records, and the series may have further members that aren't given here. A pair of members is compared in the methods that have both. The methods disagree on it if two put it in opposite orders, each by more than any stated margin, and it's otherwise too close to tell if one is within that margin. Signs are counted likewise. A percentage is null where the mean size is within the margin. Agreement between methods doesn't show that they're right.", "quantities": [{"quantity": "the free energy of the whole reaction with the neutral reagent, between separate molecules with no explicit water at 25 °C, in kJ/mol", "methods_and_checks": ["Each cluster is a free molecule, whose name gives the bond that breaks after a dash, or as atoms 1 and 2 of its SMILES, and one step's rate isn't a film's etch rate. The functionals' values are def2-TZVPD single points by PySCF 2.15.1, in SMD water unless another continuum is named, on B3LYP-D4's structures, which a learned potential proposed, and with B3LYP-D4's vibrations. Any CCSD(T) is Psi4 1.11's DLPNO, with MP2's correction to the basis limit and ωB97M-V's solvation. The separate reactants are the cluster alone, and the etchant with its waters, each at 1 mol/L but for water, which is pure.", "Against eight measured equilibria, ωB97M-V's net reactions are 28 kJ/mol (109%) too favourable for the four in which HF replaces a borate's OH, and 6 (47%) off on average for the rest."], "members": [{"member": "water", "ωB97M-V": -14.4, "PBE0-D3(BJ)": -14.3, "r²SCAN-D4": -15.1, "LC-ωPBE-D3(BJ)": -12.9, "CCSD(T)": -13.0, "ωB97M-V in C-PCM": -14.3}, {"member": "H₃PO₄", "ωB97M-V": -7.0, "PBE0-D3(BJ)": -7.3, "r²SCAN-D4": -6.7, "LC-ωPBE-D3(BJ)": -7.4, "CCSD(T)": -7.3, "ωB97M-V in C-PCM": -8.7}], "agreement": {"margin": 4.0, "all methods": {"on_each_member's_sign": {"agree": 2, "disagree": 0}, "on_each_pair's_order": {"agree": 1, "disagree": 0}}, "PBE0-D3(BJ) against ωB97M-V": {"on_each_member's_sign": {"agree": 2, "disagree": 0}, "on_each_pair's_order": {"agree": 1, "disagree": 0}, "mean_difference": -0.1, "mean_absolute_difference_as_percent_of_the_mean_size": 1.9, "mean_absolute_difference_in_changes_between_members_as_percent_of_their_mean_size": 5.4}, "r²SCAN-D4 against ωB97M-V": {"on_each_member's_sign": {"agree": 2, "disagree": 0}, "on_each_pair's_order": {"agree": 1, "disagree": 0}, "mean_difference": -0.2, "mean_absolute_difference_as_percent_of_the_mean_size": 4.7, "mean_absolute_difference_in_changes_between_members_as_percent_of_their_mean_size": 13.5}, "LC-ωPBE-D3(BJ) against ωB97M-V": {"on_each_member's_sign": {"agree": 2, "disagree": 0}, "on_each_pair's_order": {"agree": 1, "disagree": 0}, "mean_difference": 0.55, "mean_absolute_difference_as_percent_of_the_mean_size": 8.9, "mean_absolute_difference_in_changes_between_members_as_percent_of_their_mean_size": 25.7}, "CCSD(T) against ωB97M-V": {"on_each_member's_sign": {"agree": 2, "disagree": 0}, "on_each_pair's_order": {"agree": 1, "disagree": 0}, "mean_difference": 0.55, "mean_absolute_difference_as_percent_of_the_mean_size": 7.9, "mean_absolute_difference_in_changes_between_members_as_percent_of_their_mean_size": 23.0}, "ωB97M-V in C-PCM against ωB97M-V": {"on_each_member's_sign": {"agree": 2, "disagree": 0}, "on_each_pair's_order": {"agree": 1, "disagree": 0}, "mean_difference": -0.8, "mean_absolute_difference_as_percent_of_the_mean_size": 8.4, "mean_absolute_difference_in_changes_between_members_as_percent_of_their_mean_size": 24.3}}}, {"quantity": "the free-energy barrier at 25 °C, in kJ/mol, as the largest rise from the separate reactants, their complex or an intermediate", "methods_and_checks": ["Each cluster is a free molecule, whose name gives the bond that breaks after a dash, or as atoms 1 and 2 of its SMILES, and one step's rate isn't a film's etch rate. The functionals' values are def2-TZVPD single points by PySCF 2.15.1, in SMD water unless another continuum is named, on B3LYP-D4's structures, which a learned potential proposed, and with B3LYP-D4's vibrations. Any CCSD(T) is Psi4 1.11's DLPNO, with MP2's correction to the basis limit and ωB97M-V's solvation. The separate reactants are the cluster alone, and the etchant with its waters, each at 1 mol/L but for water, which is pure. Every method's barrier is along the path whose top is the lowest found by ωB97M-V, though it may start from a minimum beside that path, and every method's highest free energy is on that same path, which needn't be the lowest by the other methods. These calculations missed their check against measurements. ωB97M-V's barriers are 13 kJ/mol (17%) off on average for molecules in water, and order 49 of 53 clearly different pairs rightly, but its differences are about as far off as the measured ones are large. Against films' etch rates it's 27 kJ/mol (30%) off for Si, Ge and their compounds, and 44 (54%) too low for metals' oxides. It orders only 24 of 35 clear pairs of films rightly, and wrongly makes nitride faster than silica in dilute HF, and Ge slower than Si in H₂O₂.", {"for": ["OH⁻", "H₃O⁺ (hydrolysis)", "water, helped by H₃PO₄", "water, helped by NH₃", "OH⁻ with N(CH₃)₄⁺"], "about": "Water's own path also runs in such a bath, so a barrier above water's doesn't mean that this etchant slows the step."}, {"for": ["H₃O⁺ (hydrolysis)"], "about": "H₃O⁺ has to stay beside the bond, and one of its own few waters attacks, so its barrier is probably higher than in a bath. "}, {"for": ["H₃PO₄ with H₃O⁺", "OH⁻ with N(CH₃)₄⁺"], "about": "The etchant's parts start together, and the cost of bringing them together from a dilute bath is left out."}], "members": [{"member": "OH⁻", "note": "Associative.", "ωB97M-V": 39.8, "PBE0-D3(BJ)": 44.4, "r²SCAN-D4": 40.5, "LC-ωPBE-D3(BJ)": 39.6, "ωB97M-V in C-PCM": 49.2}, {"member": "H₃O⁺ (hydrolysis)", "note": "Associative.", "PBE0-D3(BJ)": 32.8, "r²SCAN-D4": 28.1, "LC-ωPBE-D3(BJ)": 33.2, "ωB97M-V in C-PCM": 49.3}, {"member": "H₃PO₄", "note": "Associative.", "ωB97M-V": 36.5, "PBE0-D3(BJ)": 43.1, "r²SCAN-D4": 41.1, "LC-ωPBE-D3(BJ)": 37.0, "ωB97M-V in C-PCM": 36.9}, {"member": "H₂PO₄⁻", "note": "Associative.", "ωB97M-V": 27.2, "PBE0-D3(BJ)": 31.9, "r²SCAN-D4": 29.9, "LC-ωPBE-D3(BJ)": 28.1, "ωB97M-V in C-PCM": 33.0}, {"member": "H₃PO₄ with H₃O⁺", "note": "Associative. Its zero leaves out the coming together of H₃PO₄ and H₃O⁺ from a dilute bath, whose free energy is +10 kJ/mol by ωB97M-V at 1 mol/L, from three waters round each.", "ωB97M-V": 41.3, "PBE0-D3(BJ)": 48.0, "r²SCAN-D4": 44.4, "LC-ωPBE-D3(BJ)": 44.7, "ωB97M-V in C-PCM": 54.8}, {"member": "water, helped by H₃PO₄", "note": "Associative.", "ωB97M-V": 39.1, "PBE0-D3(BJ)": 46.1, "r²SCAN-D4": 42.3, "LC-ωPBE-D3(BJ)": 43.0}, {"member": "water, helped by NH₃", "note": "Associative.", "ωB97M-V": 34.0, "PBE0-D3(BJ)": 36.4, "r²SCAN-D4": 32.7, "LC-ωPBE-D3(BJ)": 32.6, "ωB97M-V in C-PCM": 46.2}, {"member": "OH⁻ with N(CH₃)₄⁺", "note": "Associative. Its zero leaves out the coming together of C₄H₁₂N⁺ and OH⁻ from a dilute bath, whose free energy is +6 kJ/mol by ωB97M-V at 1 mol/L, from three waters round each. Its record lists a doubt.", "ωB97M-V": 42.9, "PBE0-D3(BJ)": 45.4, "LC-ωPBE-D3(BJ)": 41.3, "ωB97M-V in C-PCM": 58.9}, {"member": "HO₂⁻, keeping its O–O bond", "note": "Associative.", "ωB97M-V": 46.9, "PBE0-D3(BJ)": 49.9, "r²SCAN-D4": 43.5, "LC-ωPBE-D3(BJ)": 46.3, "ωB97M-V in C-PCM": 58.1}]}, {"quantity": "the path's highest free energy above the separate reactants at 25 °C, in kJ/mol", "methods_and_checks": ["Each cluster is a free molecule, whose name gives the bond that breaks after a dash, or as atoms 1 and 2 of its SMILES, and one step's rate isn't a film's etch rate. The functionals' values are def2-TZVPD single points by PySCF 2.15.1, in SMD water unless another continuum is named, on B3LYP-D4's structures, which a learned potential proposed, and with B3LYP-D4's vibrations. Any CCSD(T) is Psi4 1.11's DLPNO, with MP2's correction to the basis limit and ωB97M-V's solvation. The separate reactants are the cluster alone, and the etchant with its waters, each at 1 mol/L but for water, which is pure. Every method's barrier is along the path whose top is the lowest found by ωB97M-V, though it may start from a minimum beside that path, and every method's highest free energy is on that same path, which needn't be the lowest by the other methods. These calculations missed their check against measurements. ωB97M-V's barriers are 13 kJ/mol (17%) off on average for molecules in water, and order 49 of 53 clearly different pairs rightly, but its differences are about as far off as the measured ones are large. Against films' etch rates it's 27 kJ/mol (30%) off for Si, Ge and their compounds, and 44 (54%) too low for metals' oxides. It orders only 24 of 35 clear pairs of films rightly, and wrongly makes nitride faster than silica in dilute HF, and Ge slower than Si in H₂O₂.", {"for": ["OH⁻", "H₃O⁺ (hydrolysis)", "water, helped by H₃PO₄", "water, helped by NH₃", "OH⁻ with N(CH₃)₄⁺"], "about": "Water's own path also runs in such a bath, so a barrier above water's doesn't mean that this etchant slows the step."}, {"for": ["H₃O⁺ (hydrolysis)"], "about": "H₃O⁺ has to stay beside the bond, and one of its own few waters attacks, so its barrier is probably higher than in a bath. "}, {"for": ["H₃PO₄ with H₃O⁺", "OH⁻ with N(CH₃)₄⁺"], "about": "The etchant's parts start together, and the cost of bringing them together from a dilute bath is left out."}], "members": [{"member": "OH⁻", "ωB97M-V": -98.2, "PBE0-D3(BJ)": -95.3, "r²SCAN-D4": -97.1, "LC-ωPBE-D3(BJ)": -94.5, "ωB97M-V in C-PCM": -93.4}, {"member": "H₃O⁺ (hydrolysis)", "PBE0-D3(BJ)": 28.5, "r²SCAN-D4": 26.2, "LC-ωPBE-D3(BJ)": 33.2, "ωB97M-V in C-PCM": 49.3}, {"member": "H₃PO₄", "ωB97M-V": 13.1, "PBE0-D3(BJ)": 5.3, "r²SCAN-D4": 3.9, "LC-ωPBE-D3(BJ)": 9.7, "ωB97M-V in C-PCM": 18.5}, {"member": "H₂PO₄⁻", "ωB97M-V": -36.3, "PBE0-D3(BJ)": -40.0, "r²SCAN-D4": -41.2, "LC-ωPBE-D3(BJ)": -38.4, "ωB97M-V in C-PCM": -36.8}, {"member": "H₃PO₄ with H₃O⁺", "ωB97M-V": 34.4, "PBE0-D3(BJ)": 29.5, "r²SCAN-D4": 29.4, "LC-ωPBE-D3(BJ)": 36.4, "ωB97M-V in C-PCM": 54.8}, {"member": "water, helped by H₃PO₄", "ωB97M-V": 11.0, "PBE0-D3(BJ)": 5.1, "r²SCAN-D4": 3.5, "LC-ωPBE-D3(BJ)": 10.8}, {"member": "water, helped by NH₃", "ωB97M-V": -59.6, "PBE0-D3(BJ)": -64.7, "r²SCAN-D4": -67.8, "LC-ωPBE-D3(BJ)": -63.8, "ωB97M-V in C-PCM": -43.4}, {"member": "OH⁻ with N(CH₃)₄⁺", "ωB97M-V": -99.6, "PBE0-D3(BJ)": -97.6, "r²SCAN-D4": -95.9, "LC-ωPBE-D3(BJ)": -98.0, "ωB97M-V in C-PCM": -92.8}, {"member": "HO₂⁻, keeping its O–O bond", "ωB97M-V": -67.4, "PBE0-D3(BJ)": -68.9, "r²SCAN-D4": -71.8, "LC-ωPBE-D3(BJ)": -64.4, "ωB97M-V in C-PCM": -63.5}]}]}